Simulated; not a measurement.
{"formula": "Dy7C2OI12", "space_group": "P-1", "property": "Bader charges", "method": {"name": "r²SCAN+rVV10, with Bader's analysis of the density", "program": "our DFT code", "known_error": "In our tests on ten compounds of lanthanides with 4f in the core, our DFT code's charge on the lanthanide was 0.03 to 0.08 e higher than VASP's, and no other element's differed by more."}, "notes": ["Sites are numbered by element in the order of the structure's list, and are given only where an element's atoms differ by 0.05 e or more.", "A Bader charge is not an oxidation state: in a salt it's usually smaller, and in an alloy it also counts how the atoms share the space.", "Our own script averages the atoms' charges, and gives any maximum of the density on a bond between two like atoms of a non-metal or metalloid to those atoms.", "The values leave out spin–orbit coupling.", "The remaining notes are on the crystal's structure and ground state.", "Dy is calculated as trivalent, with its 4f electrons held in the core, so their moment and levels are left out. Its PAW file is pslibrary's, regenerated with an added f projector that was set by agreement with VASP.", "Dy is really divalent in salts such as its diiodide, but is held trivalent here. So this crystal may really lie above a mixture that holds Dy²⁺.", "The ground state's values with spin–orbit coupling are our DFT code's without it, plus the changes that VASP finds in r²SCAN, since our DFT code can't add it with our PAW files that hold 4f electrons in the core.", "r²SCAN+rVV10 can choose the wrong magnetic order, or give one to a crystal that really has none."], "caution": "The crystal's structure or ground state is in some doubt; see the notes after the results.", "values": {"mean_charges_e": {"Dy": 1.79, "C": -1.51, "O": -1.41, "I": -0.67}, "charges_of_unlike_sites_e": {"Dy1": 1.76, "Dy2": 1.78, "Dy3": 2.03, "Dy4": 1.7, "Dy5": 1.77, "Dy6": 1.7, "Dy7": 1.76, "I1": -0.67, "I2": -0.66, "I3": -0.68, "I4": -0.63, "I5": -0.68, "I6": -0.66, "I7": -0.71, "I8": -0.69, "I9": -0.68, "I10": -0.64, "I11": -0.67, "I12": -0.69}, "mean_basin_volumes_Å3": {"Dy": 16.9, "C": 14.9, "O": 12.3, "I": 47.8}}, "structure": {"cell": {"a": 9.707, "b": 10.304, "c": 16.696, "alpha": 101.37, "beta": 92.86, "gamma": 112.78}, "sites": [["Dy", "2i", 0.0248, 0.4378, 0.1864], ["Dy", "2i", 0.0487, 0.2498, 0.689], ["Dy", "2i", 0.145, 0.4483, 0.9799], ["Dy", "2i", 0.1648, 0.5464, 0.3885], ["Dy", "2i", 0.2234, 0.7633, 0.1569], ["Dy", "2i", 0.3712, 0.888, 0.3589], ["Dy", "2i", 0.4404, 0.5708, 0.2372], ["C", "2i", 0.1355, 0.6807, 0.2826], ["C", "2i", 0.2567, 0.6392, 0.2646], ["O", "2i", 0.0576, 0.5476, 0.0813], ["I", "2i", 0.0466, 0.1433, 0.8521], ["I", "2i", 0.0641, 0.7542, 0.6978], ["I", "2i", 0.1112, 0.3976, 0.5488], ["I", "2i", 0.16, 0.0333, 0.413], ["I", "2i", 0.1925, 0.8087, 0.9709], ["I", "2i", 0.2301, 0.2904, 0.1083], ["I", "2i", 0.2877, 0.5324, 0.8155], ["I", "2i", 0.3211, 0.148, 0.663], ["I", "2i", 0.3767, 0.8024, 0.5223], ["I", "2i", 0.411, 0.4276, 0.3754], ["I", "2i", 0.4529, 0.063, 0.2279], ["I", "2i", 0.4705, 0.6789, 0.0727]], "relaxed_in": "r²SCAN+rVV10", "starting_structure": "a calculated one from the Materials Project"}, "ground_state": {"method": "r²SCAN+rVV10", "program": "our DFT code", "energy_above_hull_meV_per_atom": 8, "magnetic_order_without_4f_moments": "ferromagnetic", "kind_of_order_is_decided_in_this_method": false}, "notes_on_the_results": {"notes": ["The remaining notes are on the crystal's structure and ground state.", "The magnetic order is undecided, since a rougher run with opposed spins, which are slight within the atomic spheres, ended near or below parallel spins and wasn't followed up.", "The ground state's band edges weren't searched for again with spin–orbit coupling, so its gap with that may be too wide.", "In r²SCAN+rVV10, a gap as narrow as this crystal's is often half the real one, or less."]}, "run_times": {"this_property": ["Our DFT code, r²SCAN+rVV10 single point with Bader charges (44 atoms, 32 k-points, spin-polarised): 11 min on 16 vCPUs (Intel Xeon)."]}}